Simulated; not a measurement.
{"formula": "SrMn(PO4)2", "space_group": "C2/m", "property": "phonon spectrum", "method": {"name": "harmonic phonons by finite displacements in r²SCAN+U", "program": "Our DFT code for the forces and phonopy 4.13 for the interpolation, with our own scripts for the force constants and sums", "known_error": "In our tests of r²SCAN, 11 of 136 crystals with a measured structure had an imaginary mode, and in 7 crystals whose lowest mode was at 20i to 73i cm⁻¹, VASP's lay within 9 cm⁻¹ of it."}, "notes": ["The force constants are from frozen waves at 8 distinct wavevectors, on a superlattice that is at least 9 Å across.", "Its magnetic state has less symmetry than its space group, as has any distortion that comes with it, which can split modes, and where it makes two kinds of one named point, the softer is listed.", "The LO–TO splitting is from Born charges and ε∞ found by perturbation theory in our DFT code with PBEsol+U, on the crystal as relaxed in PBEsol+U, with a U of 3.9 eV on Mn, so the longitudinal modes and the highest frequency are less sure than the rest.", "The zone's boundary is listed only where a wave doubles the cell.", "The dispersion's lines are in the reciprocal axes of the conventional cell, and run from Γ up to the wave that doubles the primitive cell. A point with * is interpolated, which is least sure for the lowest branches, and can make a real mode imaginary. At ζ = 0 the longitudinal modes have their shift for that direction. On a superlattice under 10 Å across, a low mode with * can be off by half or more, as one was in our test of HfVGe. The moments make some equivalent directions unlike. Each line is only one of those, and its indices don't say which.", "A negative frequency is an imaginary one.", "Wavevectors q are in the reciprocal axes of the conventional cell.", "The remaining notes are on the crystal's structure and ground state.", "In our tests on oxides, the gap in r²SCAN with a U missed measured ones by 0.5 eV on average, and was about as often too wide as too narrow.", "r²SCAN+U can choose the wrong magnetic order, or give one to a crystal that really has none."], "caution": "Some of these results are doubtful; see the notes after them.", "structure": {"cell": {"a": 7.866, "b": 5.122, "c": 7.31, "beta": 94.16}, "sites": [["Sr", "2a", 0, 0, 0], ["Mn", "2c", 0, 0, 0.5], ["P", "4i", 0.3686, 0, 0.7062], ["O", "4i", 0.2338, 0, 0.5455], ["O", "4i", 0.3086, 0, 0.8976], ["O", "8j", 0.017, 0.2535, 0.3115]], "relaxed_in": "r²SCAN+U (U = 1.7 eV on Mn)", "starting_structure": "a calculated one from the Open Quantum Materials Database"}, "values": {"has_imaginary_modes": true, "most_imaginary_frequency_cm-1": -50, "most_imaginary_at": "q = (1, 0, 1/2)", "highest_frequency_cm-1": 1194, "optical_frequencies_at_gamma_cm-1": [59, 97, 123, 168, 174, 187, 224, 228, 237, 249, 300, 351, 361, 379, 419, 439, 458, 489, 496, 521, 530, 545, 585, 647, 668, 897, 942, 946, 976, 1018, 1036, 1105, 1184], "frequencies_at_zone_boundary_cm-1": {"q = (1, 0, 1/2)": [-50, 109, 124, 130, 150, 154, 158, 168, 205, 221, 270, 273, 281, 309, 328, 328, 331, 378, 417, 431, 476, 501, 546, 550, 558, 588, 636, 714, 902, 948, 964, 985, 1013, 1118, 1126, 1162], "q = (0, 0, 1/2)": [-40, 65, 76, 79, 111, 120, 148, 176, 201, 206, 237, 244, 264, 292, 355, 366, 373, 424, 438, 459, 488, 518, 522, 529, 544, 586, 646, 687, 898, 942, 950, 975, 1020, 1036, 1180, 1184], "q = (1/2, 1/2, 0)": [29, 78, 104, 138, 152, 156, 173, 198, 225, 255, 274, 281, 294, 308, 314, 330, 337, 397, 399, 445, 485, 500, 515, 559, 565, 596, 635, 681, 930, 938, 956, 1007, 1019, 1100, 1129, 1161], "q = (1, 0, 0)": [48, 79, 106, 133, 138, 155, 167, 196, 201, 206, 268, 273, 280, 309, 327, 334, 339, 367, 429, 432, 466, 500, 543, 551, 553, 590, 649, 708, 902, 948, 968, 985, 1011, 1110, 1134, 1166], "q = (1/2, 1/2, 1/2)": [77, 82, 88, 136, 141, 169, 186, 201, 215, 239, 278, 285, 298, 305, 311, 332, 339, 395, 400, 446, 484, 499, 514, 554, 557, 606, 640, 679, 930, 940, 957, 1005, 1017, 1085, 1129, 1168]}, "dispersion_cm-1": {"(ζ, 0, 0)": {"ζ = 0": [0, 0, 0, 59, 107, 123, 168, 176, 187, 224, 237, 240, 249, 300, 351, 379, 383, 431, 439, 458, 489, 501, 530, 545, 553, 585, 647, 668, 897, 943, 976, 977, 1036, 1099, 1141, 1184], "ζ = 1/2*": [50, 63, 99, 100, 110, 127, 167, 182, 183, 219, 243, 258, 260, 306, 337, 348, 375, 405, 428, 447, 495, 497, 522, 528, 549, 603, 661, 686, 907, 939, 963, 989, 1018, 1105, 1138, 1182], "ζ = 1": [48, 79, 106, 133, 138, 155, 167, 196, 201, 206, 268, 273, 280, 309, 327, 334, 339, 367, 429, 432, 466, 500, 543, 551, 553, 590, 649, 708, 902, 948, 968, 985, 1011, 1110, 1134, 1166]}, "(0, ζ, 0)": {"ζ = 0": [0, 0, 0, 86, 97, 123, 170, 174, 187, 224, 228, 237, 251, 300, 361, 379, 415, 419, 439, 476, 489, 496, 521, 530, 545, 586, 647, 668, 943, 946, 976, 1018, 1036, 1059, 1105, 1184], "ζ = 1/2*": [16, 82, 111, 142, 159, 159, 199, 208, 215, 228, 276, 286, 288, 303, 313, 314, 372, 389, 416, 431, 481, 487, 517, 550, 568, 601, 657, 666, 935, 938, 966, 998, 1036, 1089, 1116, 1164], "ζ = 7/12*": [-16, 76, 118, 140, 158, 167, 206, 207, 226, 233, 269, 276, 278, 306, 314, 322, 370, 379, 413, 433, 478, 483, 523, 545, 575, 600, 657, 673, 929, 936, 969, 998, 1026, 1095, 1120, 1161], "ζ = 1": [48, 79, 106, 133, 138, 155, 167, 196, 201, 206, 268, 273, 280, 309, 327, 334, 339, 367, 429, 432, 466, 500, 543, 551, 553, 590, 649, 708, 902, 948, 968, 985, 1011, 1110, 1134, 1166]}, "(0, 0, ζ)": {"ζ = 0": [0, 0, 0, 59, 97, 123, 168, 187, 208, 224, 236, 237, 249, 300, 351, 365, 379, 420, 439, 458, 489, 514, 521, 530, 545, 585, 647, 683, 897, 943, 949, 976, 1020, 1036, 1170, 1184], "ζ = 1/4*": [16, 39, 53, 67, 92, 126, 171, 173, 205, 214, 237, 241, 257, 296, 353, 365, 376, 422, 438, 459, 489, 516, 522, 530, 544, 586, 646, 685, 898, 942, 949, 976, 1020, 1036, 1175, 1185], "ζ = 1/2": [-40, 65, 76, 79, 111, 120, 148, 176, 201, 206, 237, 244, 264, 292, 355, 366, 373, 424, 438, 459, 488, 518, 522, 529, 544, 586, 646, 687, 898, 942, 950, 975, 1020, 1036, 1180, 1184]}}, "density_of_states": {"bin_width_cm-1": 100, "percent_of_modes": [7, 15, 15, 12, 11, 11, 6, 0, 0, 10, 6, 6], "percent_imaginary": 0.4}, "mean_frequency_cm-1": null, "zero_point_energy_meV_per_atom": null, "vibrational_entropy_J_per_K_mol_atoms": null, "isochoric_heat_capacity_J_per_K_mol_atoms": null}, "ground_state": {"method": "r²SCAN+U", "program": "our DFT code", "energy_above_hull_meV_per_atom": 0, "magnetic_order": "antiferromagnetic"}, "notes_on_the_results": {"notes": ["There are imaginary modes at 2 of the 8 wavevectors that were calculated. The lowest calculated mode is 50i cm⁻¹ at q = (1, 0, 1/2). It has 64% of its kinetic energy on Sr and 35% on O, and moves the atoms mostly along b. Sr moves furthest. So the crystal would distort at 0 K, unless zero-point motion prevents it. Heat can make such a structure stable, which harmonic phonons can't show.", "The optical frequencies at Γ are without the shift of the longitudinal modes, which takes none above the highest.", "The sums over the modes don't count as values, since they need every mode to be real. With every imaginary mode, which is 0.4% of all, taken as a real one of the same size, the sums over the zone give a mean frequency of 489 cm⁻¹, a zero-point energy of 90.9 meV per atom, and at 298 K an entropy of 16.5 and a heat capacity of 16.2 J/(K·mol of atoms). The lowest gap in the spectrum runs from 615 to 635 cm⁻¹.", "The forces are those of its calculated antiferromagnetic order at 0 K."]}, "run_times": {"this_property": ["Our DFT code, r²SCAN+U single point, 178 runs (spin-polarised): from 14 s (24 atoms, 96 k-points) to 49 s (48 atoms, 48 k-points) on 16 vCPUs, summing to 1.7 h.", "Our DFT code, PBEsol+U single point, 2 runs (24 atoms, spin-polarised): 9 s (45 k-points) and 17 s (160 k-points) on 16 vCPUs (AMD EPYC).", "Our DFT code, PBEsol+U relaxation (24 atoms, 45 k-points, spin-polarised, 6 steps): 15 s on 16 vCPUs (AMD EPYC).", "Our DFT code, PBEsol+U single point with band energies, 3 runs (24 atoms, 160 k-points, spin-polarised): from 22 s (bands at 30 k-points) to 38 s (bands at 169 k-points) on 16 vCPUs (AMD EPYC), summing to 91 s.", "Our DFT code, PBEsol+U DFPT permittivity and Born charges with their ground state (24 atoms, 54 k-points, further k-points of its own for the field's response, spin-polarised): 49 s on 16 vCPUs (AMD EPYC).", "phonopy, phonon spectrum and thermal properties from given force constants (12 atoms): 9 s on 4 vCPUs (AMD EPYC).", "phonopy, phonon density of states from given force constants (12 atoms): 5 s on 4 vCPUs (AMD EPYC).", "phonopy, phonon dispersion from given force constants (12 atoms): 2 s on 4 vCPUs (AMD EPYC).", "Together these used 28 vCPU-hours."]}}